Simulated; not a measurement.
{"series": "XPS lines: the passivants of one O vacancy (at O153, a vacancy of O) in a stack of SiO₂ on the polar faces of GaN, by the passivant", "what_changes": "the passivant. The atom with the hole differs too, as each member says", "about": "These values are gathered from the members' own records, and the series may have further members that aren't given here. A pair of members is compared in the methods that have both. The methods disagree on it if two put it in opposite orders, each by more than any stated margin, and it's otherwise too close to tell if one is within that margin. Signs are counted likewise. A percentage is null where the mean size is within the margin. Agreement between methods doesn't show that they're right.", "quantities": [{"quantity": "the added atom's F 1s binding energy from the valence edge of GaN, in eV, with the defect in charge 0", "methods_and_checks": ["XPS binding energies by ΔSCF in VASP 6.6.1, with plane waves to 420 eV and PAW potentials, in the screened hybrid HSE06, the meta-GGA r²SCAN and the GGA PBEsol, each self-consistent. A binding energy is the total energy with one core electron taken from one atom, less the ground state's, with the atoms held. The valence electrons relax about the hole. The hole is spherical and has no spin, and the other core electrons are frozen, so there are no multiplets, spin–orbit splittings, satellites or widths. The structures were relaxed beforehand in our DFT code's HSE06. The runs have the one k-point (¼, ¼, ¼). The electron leaves the cell, and the hole's periodic images are removed by this study's own solution of Komsa and Pasquarello's model, with the layers' calculated optical permittivities. That leaves a lone hole at its nearest interface, with the thick layer on each side going on for ever, and with any layer of under 8.5 Å between them as it is. No layer has free carriers. The defect has the lowest form that a search found near its site, from starts that were built by rule or proposed by learned potentials. It's named as it was built, and its bonds show what it became. Only a few of the added and near atoms have a hole. Most near ones were picked for a bond to an added atom or for the largest change of their potential in our DFT code, so they aren't typical. Each charge has the spin that a search for lower electronic states found in our DFT code, and keeps it with the hole. Of the charges that stayed at the defect, those given are up to three that HSE06 has lowest as the Fermi level crosses the gap of GaN, with the one at its top, and the neutral one of a bare O vacancy. None under −4 was tried, and those over +4 only for some impurities and added protons. The defect's own images are removed by that model too, with static permittivities, and its cell is lined up with the clean stack at the far atoms. Each binding energy is calculated as a difference from the same line in a gas, and put on an absolute scale by the measured F 1s at 694.23 eV in HF (as given in Huang, J. Chem. Theory Comput., 20, 7990, 2024). A shift uses no measured value. The valence edge of GaN is its bulk's, at the layer's middle in the clean stack, in each functional's own bands, and a crystal's includes spin–orbit coupling. Its distance from this cell's last filled level is our DFT code's, with r²SCAN's for PBEsol. A measurement from the Fermi level is higher by that level's height over the edge. Against measurements, this study's HSE06 values (r²SCAN's at metals) were off on average by 0.32 eV (28.4%) in 55 shifts of atoms at interfaces or defects (with the right sign in 50 of the 51 of 0.3 eV or more), 0.33 eV (12.1%) in 16 shifts between layers (with the right sign in 16 of the 16 of 0.3 eV or more) and 0.42 eV (42% of a typical shift of 1 eV) in 38 lines counted from another element's or from a metal's Fermi level. Our marks are 25% with nine right signs in ten for each of the first two groups, and 0.5 eV for the third. By those, the first misses. Without GeO₂'s values, whose miss led us to change Ge's PAW file, the first group was 0.29 eV (26.6%) off, and the first misses. 49 more measured values have no calculated one. A measured peak's assignment to a bonding is itself often inferred, and some were measured on another shell, as Ga's and Ge's 3d. As a test of the frozen core, HSE06's shifts between gas molecules were set against all-electron ΔSCF in PySCF: F 1s was, on average over 9 shifts, 0.05 eV (3%) off, mostly too large. Each value is one atom's, in one small model, and atoms of one bonding differ by a few tenths of an eV in a glass. The core is frozen but for the hole."], "members": [{"member": "a vacancy of O, with 2 F (built at O153), 0.9 Å into the amorphous SiO₂ from interface 1: F267, added, with bonds to one Ga and one Si", "HSE06": 684.58, "r²SCAN": 685.21, "PBEsol": 685.32}, {"member": "a vacancy of O, with 2 F (built at O153), 0.9 Å into the amorphous SiO₂ from interface 1: F268, added, with bonds to one Ga", "HSE06": 681.54, "r²SCAN": 682.22, "PBEsol": 682.45}, {"member": "a vacancy of O, with F (built at O153), 1.0 Å into the amorphous SiO₂ from interface 1: F267, added, with bonds to one Ga and one Si", "HSE06": 684.6, "r²SCAN": 685.24, "PBEsol": 685.37}], "agreement": {"margin": 0.1, "all methods": {"on_each_member's_sign": {"agree": 3, "disagree": 0}, "on_each_pair's_order": {"agree": 2, "disagree": 0, "too_close_to_tell": 1}}, "r²SCAN against HSE06": {"on_each_member's_sign": {"agree": 3, "disagree": 0}, "on_each_pair's_order": {"agree": 2, "disagree": 0, "too_close_to_tell": 1}, "mean_difference": 0.65, "mean_absolute_difference_as_percent_of_the_mean_size": 0.1, "mean_absolute_difference_in_changes_between_members_as_percent_of_their_mean_size": 1.6}, "PBEsol against HSE06": {"on_each_member's_sign": {"agree": 3, "disagree": 0}, "on_each_pair's_order": {"agree": 2, "disagree": 0, "too_close_to_tell": 1}, "mean_difference": 0.807, "mean_absolute_difference_as_percent_of_the_mean_size": 0.1, "mean_absolute_difference_in_changes_between_members_as_percent_of_their_mean_size": 5.6}}}, {"quantity": "the change that the defect makes in an atom's Ga 2p binding energy, in eV, with the defect in charge 0", "methods_and_checks": ["XPS binding energies by ΔSCF in VASP 6.6.1, with plane waves to 420 eV and PAW potentials, in the screened hybrid HSE06, the meta-GGA r²SCAN and the GGA PBEsol, each self-consistent. A binding energy is the total energy with one core electron taken from one atom, less the ground state's, with the atoms held. The valence electrons relax about the hole. The hole is spherical and has no spin, and the other core electrons are frozen, so there are no multiplets, spin–orbit splittings, satellites or widths. The structures were relaxed beforehand in our DFT code's HSE06. The runs have the one k-point (¼, ¼, ¼). The electron leaves the cell, and the hole's periodic images are removed by this study's own solution of Komsa and Pasquarello's model, with the layers' calculated optical permittivities. That leaves a lone hole at its nearest interface, with the thick layer on each side going on for ever, and with any layer of under 8.5 Å between them as it is. No layer has free carriers. The defect has the lowest form that a search found near its site, from starts that were built by rule or proposed by learned potentials. It's named as it was built, and its bonds show what it became. Only a few of the added and near atoms have a hole. Most near ones were picked for a bond to an added atom or for the largest change of their potential in our DFT code, so they aren't typical. Each charge has the spin that a search for lower electronic states found in our DFT code, and keeps it with the hole. Of the charges that stayed at the defect, those given are up to three that HSE06 has lowest as the Fermi level crosses the gap of GaN, with the one at its top, and the neutral one of a bare O vacancy. None under −4 was tried, and those over +4 only for some impurities and added protons. The defect's own images are removed by that model too, with static permittivities, and its cell is lined up with the clean stack at the far atoms. Each binding energy is calculated as a difference from the same line in a gas. A shift uses no measured value. The valence edge of GaN is its bulk's, at the layer's middle in the clean stack, in each functional's own bands, and a crystal's includes spin–orbit coupling. Its distance from this cell's last filled level is our DFT code's, with r²SCAN's for PBEsol. A measurement from the Fermi level is higher by that level's height over the edge. Against measurements, this study's HSE06 values (r²SCAN's at metals) were off on average by 0.32 eV (28.4%) in 55 shifts of atoms at interfaces or defects (with the right sign in 50 of the 51 of 0.3 eV or more), 0.33 eV (12.1%) in 16 shifts between layers (with the right sign in 16 of the 16 of 0.3 eV or more) and 0.42 eV (42% of a typical shift of 1 eV) in 38 lines counted from another element's or from a metal's Fermi level. Our marks are 25% with nine right signs in ten for each of the first two groups, and 0.5 eV for the third. By those, the first misses. Without GeO₂'s values, whose miss led us to change Ge's PAW file, the first group was 0.29 eV (26.6%) off, and the first misses. 49 more measured values have no calculated one. A measured peak's assignment to a bonding is itself often inferred, and some were measured on another shell, as Ga's and Ge's 3d. Of the shifts in the first two groups, Ga's 6 were 0.39 eV (55%) off, too small. As a test of the frozen core, HSE06's shifts between gas molecules were set against all-electron ΔSCF in PySCF: Ga 2p was, on average over 2 shifts, 0.08 eV (5%) too large. Each value is one atom's, in one small model, and atoms of one bonding differ by a few tenths of an eV in a glass. The core is frozen but for the hole."], "members": [{"member": "a vacancy of O, with 2 F (built at O153), 0.9 Å into the amorphous SiO₂ from interface 1: Ga136, bonded to the added F, with bonds to three N and one F", "HSE06": -0.77, "r²SCAN": -0.71, "PBEsol": -0.69}, {"member": "a vacancy of O, with F (built at O153), 1.0 Å into the amorphous SiO₂ from interface 1: Ga136, 3.0 Å from the defect's centre, with bonds to three N", "HSE06": -1.0, "r²SCAN": -0.93, "PBEsol": -0.86}], "agreement": {"margin": 0.1, "all methods": {"on_each_member's_sign": {"agree": 2, "disagree": 0}, "on_each_pair's_order": {"agree": 1, "disagree": 0}}, "r²SCAN against HSE06": {"on_each_member's_sign": {"agree": 2, "disagree": 0}, "on_each_pair's_order": {"agree": 1, "disagree": 0}, "mean_difference": 0.065, "mean_absolute_difference_as_percent_of_the_mean_size": 7.3, "mean_absolute_difference_in_changes_between_members_as_percent_of_their_mean_size": 4.3}, "PBEsol against HSE06": {"on_each_member's_sign": {"agree": 2, "disagree": 0}, "on_each_pair's_order": {"agree": 1, "disagree": 0}, "mean_difference": 0.11, "mean_absolute_difference_as_percent_of_the_mean_size": 12.4, "mean_absolute_difference_in_changes_between_members_as_percent_of_their_mean_size": 26.1}}}, {"quantity": "the change that the defect makes in an atom's N 1s binding energy, in eV, with the defect in charge 0", "methods_and_checks": ["XPS binding energies by ΔSCF in VASP 6.6.1, with plane waves to 420 eV and PAW potentials, in the screened hybrid HSE06, the meta-GGA r²SCAN and the GGA PBEsol, each self-consistent. A binding energy is the total energy with one core electron taken from one atom, less the ground state's, with the atoms held. The valence electrons relax about the hole. The hole is spherical and has no spin, and the other core electrons are frozen, so there are no multiplets, spin–orbit splittings, satellites or widths. The structures were relaxed beforehand in our DFT code's HSE06. The runs have the one k-point (¼, ¼, ¼). The electron leaves the cell, and the hole's periodic images are removed by this study's own solution of Komsa and Pasquarello's model, with the layers' calculated optical permittivities. That leaves a lone hole at its nearest interface, with the thick layer on each side going on for ever, and with any layer of under 8.5 Å between them as it is. No layer has free carriers. The defect has the lowest form that a search found near its site, from starts that were built by rule or proposed by learned potentials. It's named as it was built, and its bonds show what it became. Only a few of the added and near atoms have a hole. Most near ones were picked for a bond to an added atom or for the largest change of their potential in our DFT code, so they aren't typical. Each charge has the spin that a search for lower electronic states found in our DFT code, and keeps it with the hole. Of the charges that stayed at the defect, those given are up to three that HSE06 has lowest as the Fermi level crosses the gap of GaN, with the one at its top, and the neutral one of a bare O vacancy. None under −4 was tried, and those over +4 only for some impurities and added protons. The defect's own images are removed by that model too, with static permittivities, and its cell is lined up with the clean stack at the far atoms. Each binding energy is calculated as a difference from the same line in a gas, and put on an absolute scale by the measured N 1s at 405.56 eV in NH₃ (as given in Huang, J. Chem. Theory Comput., 20, 7990, 2024). A shift uses no measured value. The valence edge of GaN is its bulk's, at the layer's middle in the clean stack, in each functional's own bands, and a crystal's includes spin–orbit coupling. Its distance from this cell's last filled level is our DFT code's, with r²SCAN's for PBEsol. A measurement from the Fermi level is higher by that level's height over the edge. Against measurements, this study's HSE06 values (r²SCAN's at metals) were off on average by 0.32 eV (28.4%) in 55 shifts of atoms at interfaces or defects (with the right sign in 50 of the 51 of 0.3 eV or more), 0.33 eV (12.1%) in 16 shifts between layers (with the right sign in 16 of the 16 of 0.3 eV or more) and 0.42 eV (42% of a typical shift of 1 eV) in 38 lines counted from another element's or from a metal's Fermi level. Our marks are 25% with nine right signs in ten for each of the first two groups, and 0.5 eV for the third. By those, the first misses. Without GeO₂'s values, whose miss led us to change Ge's PAW file, the first group was 0.29 eV (26.6%) off, and the first misses. 49 more measured values have no calculated one. A measured peak's assignment to a bonding is itself often inferred, and some were measured on another shell, as Ga's and Ge's 3d. As a test of the frozen core, HSE06's shifts between gas molecules were set against all-electron ΔSCF in PySCF: N 1s was, on average over 5 shifts, 0.07 eV (2%) off. Each value is one atom's, in one small model, and atoms of one bonding differ by a few tenths of an eV in a glass. The core is frozen but for the hole."], "members": [{"member": "a vacancy of O, with 2 F (built at O153), 0.9 Å into the amorphous SiO₂ from interface 1: N122, 3.9 Å from the defect's centre, with bonds to four Ga", "HSE06": -0.31, "r²SCAN": -0.29, "PBEsol": -0.27}, {"member": "a vacancy of O, with F (built at O153), 1.0 Å into the amorphous SiO₂ from interface 1: N129, 2.8 Å from the defect's centre, with bonds to four Ga", "HSE06": 0.17, "r²SCAN": 0.18, "PBEsol": 0.19}], "agreement": {"margin": 0.1, "all methods": {"on_each_member's_sign": {"agree": 2, "disagree": 0}, "on_each_pair's_order": {"agree": 1, "disagree": 0}}, "r²SCAN against HSE06": {"on_each_member's_sign": {"agree": 2, "disagree": 0}, "on_each_pair's_order": {"agree": 1, "disagree": 0}, "mean_difference": 0.015, "mean_absolute_difference_as_percent_of_the_mean_size": 6.2, "mean_absolute_difference_in_changes_between_members_as_percent_of_their_mean_size": 2.1}, "PBEsol against HSE06": {"on_each_member's_sign": {"agree": 2, "disagree": 0}, "on_each_pair's_order": {"agree": 1, "disagree": 0}, "mean_difference": 0.03, "mean_absolute_difference_as_percent_of_the_mean_size": 12.5, "mean_absolute_difference_in_changes_between_members_as_percent_of_their_mean_size": 4.2}}}, {"quantity": "the change that the defect makes in an atom's Ga 2p binding energy, in eV, with the defect in charge +1", "methods_and_checks": ["XPS binding energies by ΔSCF in VASP 6.6.1, with plane waves to 420 eV and PAW potentials, in the screened hybrid HSE06, the meta-GGA r²SCAN and the GGA PBEsol, each self-consistent. A binding energy is the total energy with one core electron taken from one atom, less the ground state's, with the atoms held. The valence electrons relax about the hole. The hole is spherical and has no spin, and the other core electrons are frozen, so there are no multiplets, spin–orbit splittings, satellites or widths. The structures were relaxed beforehand in our DFT code's HSE06. The runs have the one k-point (¼, ¼, ¼). The electron leaves the cell, and the hole's periodic images are removed by this study's own solution of Komsa and Pasquarello's model, with the layers' calculated optical permittivities. That leaves a lone hole at its nearest interface, with the thick layer on each side going on for ever, and with any layer of under 8.5 Å between them as it is. No layer has free carriers. The defect has the lowest form that a search found near its site, from starts that were built by rule or proposed by learned potentials. It's named as it was built, and its bonds show what it became. Only a few of the added and near atoms have a hole. Most near ones were picked for a bond to an added atom or for the largest change of their potential in our DFT code, so they aren't typical. Each charge has the spin that a search for lower electronic states found in our DFT code, and keeps it with the hole. Of the charges that stayed at the defect, those given are up to three that HSE06 has lowest as the Fermi level crosses the gap of GaN, with the one at its top, and the neutral one of a bare O vacancy. None under −4 was tried, and those over +4 only for some impurities and added protons. The defect's own images are removed by that model too, with static permittivities, and its cell is lined up with the clean stack at the far atoms. Each binding energy is calculated as a difference from the same line in a gas. A shift uses no measured value. The valence edge of GaN is its bulk's, at the layer's middle in the clean stack, in each functional's own bands, and a crystal's includes spin–orbit coupling. Its distance from this cell's last filled level is our DFT code's, with r²SCAN's for PBEsol. A measurement from the Fermi level is higher by that level's height over the edge. Against measurements, this study's HSE06 values (r²SCAN's at metals) were off on average by 0.32 eV (28.4%) in 55 shifts of atoms at interfaces or defects (with the right sign in 50 of the 51 of 0.3 eV or more), 0.33 eV (12.1%) in 16 shifts between layers (with the right sign in 16 of the 16 of 0.3 eV or more) and 0.42 eV (42% of a typical shift of 1 eV) in 38 lines counted from another element's or from a metal's Fermi level. Our marks are 25% with nine right signs in ten for each of the first two groups, and 0.5 eV for the third. By those, the first misses. Without GeO₂'s values, whose miss led us to change Ge's PAW file, the first group was 0.29 eV (26.6%) off, and the first misses. 49 more measured values have no calculated one. A measured peak's assignment to a bonding is itself often inferred, and some were measured on another shell, as Ga's and Ge's 3d. Of the shifts in the first two groups, Ga's 6 were 0.39 eV (55%) off, too small. As a test of the frozen core, HSE06's shifts between gas molecules were set against all-electron ΔSCF in PySCF: Ga 2p was, on average over 2 shifts, 0.08 eV (5%) too large. Each value is one atom's, in one small model, and atoms of one bonding differ by a few tenths of an eV in a glass. The core is frozen but for the hole."], "members": [{"member": "a vacancy of O, with F (built at O153), 1.0 Å into the amorphous SiO₂ from interface 1: Ga136, 3.1 Å from the defect's centre, with bonds to three N", "HSE06": 0.73, "r²SCAN": 0.72, "PBEsol": 0.69}, {"member": "a vacancy of O, with H (built at O153), 0.9 Å into the amorphous SiO₂ from interface 1: Ga136, 3.2 Å from the defect's centre, with bonds to three N", "HSE06": 0.73, "r²SCAN": 0.72, "PBEsol": 0.7}], "agreement": {"margin": 0.1, "all methods": {"on_each_member's_sign": {"agree": 2, "disagree": 0}, "on_each_pair's_order": {"agree": 0, "disagree": 0, "too_close_to_tell": 1}}, "r²SCAN against HSE06": {"on_each_member's_sign": {"agree": 2, "disagree": 0}, "on_each_pair's_order": {"agree": 0, "disagree": 0, "too_close_to_tell": 1}, "mean_difference": -0.01, "mean_absolute_difference_as_percent_of_the_mean_size": 1.4, "mean_absolute_difference_in_changes_between_members_as_percent_of_their_mean_size": null}, "PBEsol against HSE06": {"on_each_member's_sign": {"agree": 2, "disagree": 0}, "on_each_pair's_order": {"agree": 0, "disagree": 0, "too_close_to_tell": 1}, "mean_difference": -0.035, "mean_absolute_difference_as_percent_of_the_mean_size": 4.8, "mean_absolute_difference_in_changes_between_members_as_percent_of_their_mean_size": null}}}, {"quantity": "the change that the defect makes in an atom's Si 2p binding energy, in eV, with the defect in charge +1", "methods_and_checks": ["XPS binding energies by ΔSCF in VASP 6.6.1, with plane waves to 420 eV and PAW potentials, in the screened hybrid HSE06, the meta-GGA r²SCAN and the GGA PBEsol, each self-consistent. A binding energy is the total energy with one core electron taken from one atom, less the ground state's, with the atoms held. The valence electrons relax about the hole. The hole is spherical and has no spin, and the other core electrons are frozen, so there are no multiplets, spin–orbit splittings, satellites or widths. The structures were relaxed beforehand in our DFT code's HSE06. The runs have the one k-point (¼, ¼, ¼). The electron leaves the cell, and the hole's periodic images are removed by this study's own solution of Komsa and Pasquarello's model, with the layers' calculated optical permittivities. That leaves a lone hole at its nearest interface, with the thick layer on each side going on for ever, and with any layer of under 8.5 Å between them as it is. No layer has free carriers. The defect has the lowest form that a search found near its site, from starts that were built by rule or proposed by learned potentials. It's named as it was built, and its bonds show what it became. Only a few of the added and near atoms have a hole. Most near ones were picked for a bond to an added atom or for the largest change of their potential in our DFT code, so they aren't typical. Each charge has the spin that a search for lower electronic states found in our DFT code, and keeps it with the hole. Of the charges that stayed at the defect, those given are up to three that HSE06 has lowest as the Fermi level crosses the gap of GaN, with the one at its top, and the neutral one of a bare O vacancy. None under −4 was tried, and those over +4 only for some impurities and added protons. The defect's own images are removed by that model too, with static permittivities, and its cell is lined up with the clean stack at the far atoms. Each binding energy is calculated as a difference from the same line in a gas, and put on an absolute scale by the measured Si 2p at 107.3 eV in SiH₄ (as given in Ozaki, arXiv:1607.05544, 2016). A shift uses no measured value. The valence edge of GaN is its bulk's, at the layer's middle in the clean stack, in each functional's own bands, and a crystal's includes spin–orbit coupling. Its distance from this cell's last filled level is our DFT code's, with r²SCAN's for PBEsol. A measurement from the Fermi level is higher by that level's height over the edge. Against measurements, this study's HSE06 values (r²SCAN's at metals) were off on average by 0.32 eV (28.4%) in 55 shifts of atoms at interfaces or defects (with the right sign in 50 of the 51 of 0.3 eV or more), 0.33 eV (12.1%) in 16 shifts between layers (with the right sign in 16 of the 16 of 0.3 eV or more) and 0.42 eV (42% of a typical shift of 1 eV) in 38 lines counted from another element's or from a metal's Fermi level. Our marks are 25% with nine right signs in ten for each of the first two groups, and 0.5 eV for the third. By those, the first misses. Without GeO₂'s values, whose miss led us to change Ge's PAW file, the first group was 0.29 eV (26.6%) off, and the first misses. 49 more measured values have no calculated one. A measured peak's assignment to a bonding is itself often inferred, and some were measured on another shell, as Ga's and Ge's 3d. Of the shifts in the first two groups, Si's 36 were 0.20 eV (10.8%) off. As a test of the frozen core, HSE06's shifts between gas molecules were set against all-electron ΔSCF in PySCF: Si 2p was, on average over 5 shifts, 0.26 eV (12%) too large. Each value is one atom's, in one small model, and atoms of one bonding differ by a few tenths of an eV in a glass. The core is frozen but for the hole."], "members": [{"member": "a vacancy of O, with F (built at O153), 1.0 Å into the amorphous SiO₂ from interface 1: Si185, bonded to the added F, with bonds to three O and one F", "HSE06": 1.42, "r²SCAN": 1.37, "PBEsol": 1.29}, {"member": "a vacancy of O, with H (built at O153), 0.9 Å into the amorphous SiO₂ from interface 1: Si185, bonded to the added H, with bonds to three O and one H", "HSE06": 0.81, "r²SCAN": 0.73, "PBEsol": 0.7}], "agreement": {"margin": 0.1, "all methods": {"on_each_member's_sign": {"agree": 2, "disagree": 0}, "on_each_pair's_order": {"agree": 1, "disagree": 0}}, "r²SCAN against HSE06": {"on_each_member's_sign": {"agree": 2, "disagree": 0}, "on_each_pair's_order": {"agree": 1, "disagree": 0}, "mean_difference": -0.065, "mean_absolute_difference_as_percent_of_the_mean_size": 5.8, "mean_absolute_difference_in_changes_between_members_as_percent_of_their_mean_size": 4.9}, "PBEsol against HSE06": {"on_each_member's_sign": {"agree": 2, "disagree": 0}, "on_each_pair's_order": {"agree": 1, "disagree": 0}, "mean_difference": -0.12, "mean_absolute_difference_as_percent_of_the_mean_size": 10.8, "mean_absolute_difference_in_changes_between_members_as_percent_of_their_mean_size": 3.3}}}]}